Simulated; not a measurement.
{"fragment": "Si3H8", "formula": "Si3H8", "covered_by": "I*, 7 in the cell, or 5.6 a nm²", "face": "tetragonal MoSi₂(112)", "about": "Part of a network of reactions for the thermal atomic layer deposition of MoSi2 on itself. The slab was cut from the crystal at rev-vdW-DF2's lattice (a = 3.215, c = 7.867 Å), and is 8.3 Å thick, with its lowest 57% of atoms held and Si outermost. In rev-vdW-DF2 it had the lowest surface energy of 19 endings of 9 low-index faces that aren't polar, each in its smallest cell, at chemical potentials midway between those of the film's equilibria with its two neighbouring solids. In rev-vdW-DF2's tests of this slab with Cl, CO and an adatom, a finer k-mesh than the energies' moved an energy of adsorption by up to 0.02 eV (1.8%), a wider cell (where the site was the same) by 0.03 eV (2.3%), and more held layers by 0.09 eV (7.4%), where the percentages are of those energies' mean size. Its outer atoms shift off their symmetric places, in patterns that lie within 0.02 eV a cell of one another. The film is taken to be this form of the crystal, though it may grow in another, or be amorphous.", "method": "Plane-wave PAW DFT in our DFT code. rev-vdW-DF2 made the structures and vibrations, from starts that learned potentials proposed, and r²SCAN+rVV10, optB88-vdW and RPBE are single points on those structures. optB88-vdW is close kin to rev-vdW-DF2, so their agreement shows little. RPBE has no dispersion, so it binds large fragments too weakly, to the slab and to each other. A star marks what is adsorbed. Energies are electronic, with no zero-point energy unless they say so. PET-MAD ran with D3 dispersion. The slab is Mo24Si60, with its lowest 48 atoms held, in a cell of 1.24 nm² by 30 Å, with a dipole correction. Its k-mesh is 2×2 shifted for structures and 3×3 for energies, which are extrapolated from a Gaussian smearing of 0.2 eV. Each energy had a search for lower electronic states. rev-vdW-DF2's also tested for a magnet, and the other methods have spin only where it found one. In a bond or a structure the slab's atoms are marked (s) and the layer's (l), and z is from the slab's highest atom under the layer alone. Atoms count as bonded within 1.22 times the sum of their covalent radii plus 0.1 Å, and hollows of different stacking aren't told apart. Wavenumbers are with the slab held still, so by the reduced mass the stretch of a bond to one of its atoms is too low, by up to about half where that atom is much the lighter. The layer is held still too, so the stretch of a heavy atom's bond to one of its light atoms can be several times too low. The layer's copies are spectators, and whatever the equation names is added to them. Every structure has that same count, which stay whole on the slab but are arranged anew, and its energy is taken against the layer alone, as its own search arranged it, which needn't be the lowest way. What is added can squeeze the spectators into the rest of a small cell, which can cost more than on a wide face at this coverage. Only a metal atom that is added, bare or in a complex, may bond to spectators, and not if one of its ligands is their like. Any other bond to one counts as another species, and so as another step. Whether such a layer would form, or last at a process's temperature, isn't tested here.", "the_layer_alone_in_rev-vdW-DF2": {"copies_by_their_bonds": {"I to 1 Si": 6, "I to 1 Mo and 2 Si": 1}, "it_rebuilds_the_face": "It moves atoms of the slab by up to about 1.0 Å."}, "known_errors": ["Against 9 binding energies of H, O and small molecules on Ru, Rh and Ir, derived from measurements, the mean absolute error was 0.33 eV (29% of the mean size) in rev-vdW-DF2, 0.49 (43%) in r²SCAN+rVV10, 0.33 (29%) in optB88-vdW and 0.29 (25%) in RPBE. In rev-vdW-DF2, all of them were too strong. RPBE's error is mostly that of NH₃ and two alkanes, which it binds too weakly or not at all. In rev-vdW-DF2, 7 differences between them of over 0.2 eV (0.61 on average) were 25% off, and 100% had the right sign. So rev-vdW-DF2 missed our pass mark (0.2 eV and 25%, with differences under 50% off and 85% right in sign). Trends between faces are barely tested. No measured case had a halogen, a precursor or a large ligand, or was on Mo or a compound.", "That check is of clean faces. Among spectators only two values were checked, water's binding among O on Ru and CO's barrier to burning among O on Rh (with 0.44 of a layer, against the measured 0.5), and the mean absolute error was 0.18 eV (20% of the mean size) in rev-vdW-DF2, 0.33 (37%) in r²SCAN+rVV10, 0.18 (21%) in optB88-vdW and 0.27 (30%) in RPBE. These are too few for a pass.", "A lower arrangement may exist. A fragment that is no step's reactant has seldom had such a start.", "Of 161 random states and tops on covered faces, a search twice as long from another seed found one lower by over 0.1 eV for 29 (18%), by 1.12 eV at most, and only a higher one for 25. It found one for 1 of the 2 that had none.", "In 14 random cases with no spin in the narrower cells, VASP's r²SCAN+rVV10 gave the saddles' heights over their two ends within 0.008 eV of this program's on average (1.0% of their mean size), and 0.04 eV at worst."], "search": "The learned potential PET-MAD relaxed 112 starts, and then 64 changes to the lowest. The starts brought the free molecule down onto the layer or into a hole in it, or took its poses from the clean face, so a lower form may lie behind a barrier. Some were set aside, as one of the slab's atoms left its site (11 starts). Another learned potential relaxed the lowest again. DFT relaxed 6 of the proposed structures.", "reaction": "Si3H8(g) → Si3H8*", "its_energy_eV": {"covered": {"rev-vdW-DF2": -0.43, "r²SCAN+rVV10": -0.46, "optB88-vdW": -0.59, "RPBE": 0.45, "range": "1.04 eV, 216% of their mean size (0.16 eV without RPBE)", "signs": "differ, but only by RPBE's"}, "clean": {"rev-vdW-DF2": -0.55, "r²SCAN+rVV10": -0.53, "optB88-vdW": -0.64, "RPBE": 0.28}}, "rise_from_the_clean_face_eV": {"rev-vdW-DF2": 0.11, "r²SCAN+rVV10": 0.07, "optB88-vdW": 0.05, "RPBE": 0.18, "range": "0.13 eV, 127% of their mean size (0.06 eV without RPBE)", "signs": "agree"}, "in_rev-vdW-DF2": {"bonded": "it lies clear of the slab", "bonded_on_the_clean_face": "no bond to the slab", "bonds_to_the_slab_Å": "none, and the nearest contact is 3.87 Å", "own_bonds_Å": {"Si1–H2": 1.5, "Si1–H3": 1.49, "Si1–H4": 1.5, "Si1–Si5": 2.36, "Si5–H6": 1.5, "Si5–H7": 1.5, "Si5–Si8": 2.35, "Si8–H9": 1.49, "Si8–H10": 1.5, "Si8–H11": 1.5}, "bader_charge_e": -0.04, "bader_charges_e": {"Si1": 1.96, "Si5": 1.23, "Si8": 1.95}, "work_function_eV": {"the_layer_alone": 5.22, "with_it": 5.27}, "wavenumbers_cm-1": "31 36 44 64 70 89 121 222 245 303 361 412 434 448 540 566 686 688 837 856 891 898 911 914 920 2111 2122 2133 2137 2144 2146 2161 2169", "to_the_nearest_spectators_Å": ["Si1–I(l) 3.94", "H7–I(l) 3.96", "Si5–I(l) 4.00"], "structure_Å": "Si1 0.00 0.00 4.31; H2 -0.62 1.27 4.81; H3 0.13 0.09 2.83; H4 1.36 -0.13 4.92; Si5 -1.34 -1.82 4.99; H6 -1.71 -1.57 6.42; H7 -2.61 -1.84 4.20; Si8 -0.32 -3.94 4.92; H9 -0.13 -4.44 3.52; H10 1.02 -3.87 5.59; H11 -1.18 -4.92 5.66; I(l) 2.29 -2.50 2.31; I(l) -6.05 -2.09 2.25; I(l) -1.49 -2.30 1.02"}, "notes_on_the_results": {"doubts": ["Si3H8*, with the layer, moves an atom of the slab by about 1.0 Å, so it doesn't simply lie on the face as that was cut."]}, "run_times": ["a search for a fragment's layers with the learned potential PET-MAD (102 atoms): 2,400 s on 16 vCPUs (AMD EPYC).", "anneals by molecular dynamics, and relaxations with a learned potential, and not DFT (91 atoms): 99 s on one shared H100.", "relaxations with a learned potential, and not DFT, 2 runs (91 to 102 atoms): 1 to 2 s each on one shared H100.", "rev-vdW-DF2 relaxation of a slab in our DFT code, 11 runs (91 to 102 atoms): 82 to 538 s each on 16 vCPUs (AMD EPYC, Intel Xeon).", "rev-vdW-DF2 single point on a slab in our DFT code, with a search for lower electronic states, 4 runs (91 to 102 atoms): 71 to 595 s each on 16 vCPUs (AMD EPYC, Intel Xeon).", "a search for a fragment's poses with the learned potential PET-MAD (95 atoms): 628 s on 16 vCPUs (AMD EPYC).", "a search for a fragment's poses among spectators with the learned potential PET-MAD (102 atoms): 953 s on 16 vCPUs (Intel Xeon).", "r²SCAN+rVV10 single point on a slab in our DFT code, with a search for lower electronic states, 2 runs (91 to 102 atoms): 124 to 212 s each on 16 vCPUs (AMD EPYC, Intel Xeon).", "optB88-vdW single point on a slab in our DFT code, with a search for lower electronic states, 2 runs (91 to 102 atoms): 65 to 146 s each on 16 vCPUs (AMD EPYC, Intel Xeon).", "RPBE single point on a slab in our DFT code, with a search for lower electronic states, 2 runs (91 to 102 atoms): 47 to 129 s each on 16 vCPUs (AMD EPYC, Intel Xeon).", "rev-vdW-DF2 force constants of an adsorbate by finite differences in our DFT code, 2 runs (102 atoms): 453 to 1,418 s each on 16 vCPUs (AMD EPYC, Intel Xeon)."]}